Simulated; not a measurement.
{"formula": "Ba2GeIr3O12", "space_group": "R-3m", "property": "relaxed structure and formation energy", "method": {"name": "r²SCAN", "program": "Our DFT code, and our DFT code for spin–orbit coupling, in r²SCAN's locally collinear form", "known_error": "On oxides and halides in our tests, it missed measured formation enthalpies by 0.07 eV per atom and volumes by 1% on average. Its competing phases and elements may have used any of our builds. Put on one zero, their energies agreed within 0.13 meV per atom in nine of ten, but about one magnetic run in fifty ended in another state."}, "notes": ["A learned potential took the relaxation's first steps, and DFT finished it. No distortion of lower symmetry was looked for, except any that an order of spins or orbitals brings, so the crystal may be unstable against one.", "The hull is built from a list of measured and predicted phases of these elements, in the same method. Most of those were relaxed by a learned potential and then loosely by DFT, which in a few left the potential's cell as it was.", "In our tests the cohesive energies of 22 transition metals missed by 0.4 eV per atom on average, and a compound carries its elements' errors in proportion.", "A label such as O1 counts that element's sites, in the structure's order.", "Our list of phases has no other structure of this formula, so none was compared.", "Without a U, r²SCAN can turn an insulating oxide or halide with moments into a metal.", "The magnetic orders were compared without spin–orbit coupling, which is strong on Ir, and can change which is lowest.", "r²SCAN can give a metal moments that are too large, or that the real one lacks, and can choose the wrong order."], "caution": "Some of these results are doubtful; see the notes after them.", "values": {"formation_energy_eV_per_atom": -1.504, "energy_above_hull_meV_per_atom": 74, "cohesive_energy_eV_per_atom": 5.03, "band_gap_eV": 0.0, "states_at_fermi_level_per_eV_per_atom": 0.09, "unenhanced_sommerfeld_coefficient_mJ_per_K2_per_mol_of_atoms": 0.22, "density_g_per_cm3": 7.62, "volume_Å3_per_atom": 13.51, "magnetic_order": "antiferromagnetic", "kind_of_order_is_decided_in_this_method": true, "net_moment_μB_per_formula_unit": 0.0, "formation_energy_with_spin_orbit_eV_per_atom": -1.524, "band_gap_with_spin_orbit_eV": 0.0, "states_at_fermi_level_with_spin_orbit_per_eV_per_atom": 0.08, "dimensions_of_bonding": 3, "is_polar": false, "nearest_neighbours_Å": {"Ge–O": 1.86, "Ir–O": 1.9, "Ba–O": 2.84}, "neighbours": {"Ba": "9 O (3 at 2.84, 3 at 3.08 and 3 at 3.09 Å) [6 more O at 3.61 Å]", "Ge": "6 O at 1.86 Å [GeO₆ octahedron, angles 85 to 95°]", "Ir": "6 O (2 at 1.90 and 4 at 1.95 Å) [IrO₆ octahedron, angles 82 to 98°]", "O1": "1 Ge at 1.86 Å, 1 Ir at 1.90 Å (Ge–O–Ir 136°) and 1 Ba at 2.84 Å", "O2": "2 Ir at 1.95 Å (129° apart) and 2 Ba at 3.08 and 3.09 Å"}, "shortest_distances_of_other_pairs_Å": {"Ge–Ir": 3.48, "Ir–Ir": 3.53, "Ba–Ir": 3.79}, "lowest_mixture_of_other_formulas": [{"formula": "Ba4Ir6O19", "space_group": "I23", "share_of_atoms": 0.629, "formation_energy_eV_per_atom": -1.574, "structure_is_by_analogy": true}, {"formula": "BaGe4O9", "space_group": "P321", "share_of_atoms": 0.194, "formation_energy_eV_per_atom": -2.097, "structure_is_from": "the Materials Project"}, {"formula": "Ba2Ir7O18", "space_group": "P-1", "share_of_atoms": 0.141, "formation_energy_eV_per_atom": -1.274, "structure_is_by_analogy": true}, {"formula": "O2", "space_group": "C2/m", "share_of_atoms": 0.036, "formation_energy_eV_per_atom": -0.028, "structure_is_from": "the Materials Project"}], "energy_above_that_mixture_meV_per_atom": 74}, "structure": {"cell": {"a": 7.055, "c": 16.926}, "sites": [["Ba", "6c", 0, 0, 0.3554], ["Ge", "3a", 0, 0, 0], ["Ir", "9d", 0.5, 0, 0.5], ["O", "18h", 0.1291, 0.8709, 0.9422], ["O", "18h", 0.1341, 0.8659, 0.2003]], "relaxed_in": "r²SCAN", "before_relaxation": {"source": "a calculated one from the Alexandria database", "space_group": "R-3m", "cell": {"a": 7.127, "c": 17.167}, "sites": [["Ba", "6c", 0, 0, 0.3686], ["Ge", "3a", 0, 0, 0], ["Ir", "9d", 0.5, 0, 0.5], ["O", "18h", 0.1345, 0.8655, 0.9451], ["O", "18h", 0.1363, 0.8637, 0.1924]]}}, "notes_on_the_results": {"notes": ["The values with spin–orbit coupling rest on a further run, with no atom moved and the spins started along c. All the others leave it out. In our tests on six compounds, our DFT code and VASP differed by 0.01 eV per atom on average in the coupling's effect on the formation energy. The states vary steeply with energy near the Fermi level, so their average can be far from the density at that level itself.", "The states at the Fermi level are averaged over about 0.1 eV. Its bands overlap so little that this average may be what gives it most of them, so they and the Sommerfeld coefficient are only rough.", "Through its 9 O, Ba shares faces with 3 Ir, edges with 3 Ba, and corners with 3 Ge and 6 Ir. Through its 6 O, Ge shares corners with 6 Ba and 6 Ir. Through its 6 O, Ir shares faces with 2 Ba, and corners with 4 Ba, 2 Ge and 4 Ir (Ir–O–Ir 129°).", "The formation energy is relative to bcc Ba, diamond Ge, fcc Ir and O₂ molecules.", "Any gap is under 0.05 eV, as the valence and conduction bands touch or nearly do. They are at most 0.02 eV apart.", "With spin–orbit coupling any gap is at most 0.02 eV.", "With the coupling, single spins ended up to 39° from their starting order and axis, so its changes include that.", "With spin–orbit coupling, Ir's spin density can point many ways within each atom, and r²SCAN has no unique form for that. The run with it takes the locally collinear form, which follows the spin's direction at each point. The gap and Ir's spin can depend strongly on that choice, and on the code. The projected form, which is our DFT code's default and takes only the spin along one axis, tends to give narrower gaps, and the multicollinear form wider ones. None is known to be the most accurate. We haven't tested this form's energies or densities of states against another code."]}, "run_times": {"relaxation_and_ground_state": ["The learned potential PET-MAD, first guess at the structure, which DFT may not use (18 atoms): 12 s on 4 vCPUs (AMD EPYC).", "Our DFT code, r²SCAN single point, 5 runs (18 atoms): from 9 s (80 k-points, light settings) to 16 s (96 k-points, spin-polarised, light settings) on 4 vCPUs, summing to 68 s.", "Our DFT code, r²SCAN single point, 9 runs (spin-polarised): from 8 s (36 atoms, 49 k-points, light settings) to 31 s (36 atoms, 242 k-points) on 16 vCPUs, summing to 2.5 min.", "Our DFT code, r²SCAN relaxation, 2 runs (spin-polarised): 19 s (18 atoms, 196 k-points, 8 steps) and 43 s (36 atoms, 242 k-points, 5 steps) on 16 vCPUs (AMD EPYC).", "Our DFT code, r²SCAN single point with band energies, 3 runs (36 atoms, 242 k-points, spin-polarised): from 34 s (bands at 14 k-points) to 64 s (bands at 52 k-points) on 16 vCPUs (AMD EPYC), summing to 2.5 min.", "Our DFT code, r²SCAN single point with band energies (36 atoms, 49 k-points, bands at 10 k-points, with the density of states on a finer mesh, spin-polarised): 35 s on 16 vCPUs (Intel Xeon).", "Our DFT code, r²SCAN+SOC single point with band energies (36 atoms, 49 k-points, bands at 10 k-points, with a search for the band edges over many further k-points, with the density of states on a finer mesh): 13 min on 16 vCPUs (Intel Xeon).", "Together these used 5.2 vCPU-hours."]}}